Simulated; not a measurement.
{"formula": "Cr2AsP", "space_group": "Pmmn", "property": "relaxed structure and formation energy", "method": {"name": "r²SCAN", "program": "dft", "known_error": "On magnetic metals in our tests, it missed measured formation enthalpies by 0.08 eV per atom and volumes by 2% on average. Its competing phases and elements may have used any of our builds. Put on one zero, their energies agreed within 0.13 meV per atom in nine of ten, but about one magnetic run in fifty ended in another state."}, "notes": ["A learned potential took the relaxation's first steps, and DFT finished it. No distortion of lower symmetry was looked for, except any that an order of spins or orbitals brings, so the crystal may be unstable against one.", "The hull is built from a list of measured and predicted phases of these elements, in the same method. Most of those were relaxed by a learned potential and then loosely by DFT, which in a few left the potential's cell as it was.", "In our tests the cohesive energies of 22 transition metals missed by 0.4 eV per atom on average, and a compound carries its elements' errors in proportion.", "The states at the Fermi level are averaged over about 0.1 eV.", "Our list of phases has no other structure of this formula, so none was compared.", "r²SCAN puts the magnetic metals Cr, Fe and Co too low in energy beside many of their compounds, so one that has been made can seem unstable, most of all where that element is among its competing phases. In our tests, the formation energies of CoSb, Co₂P, Zr₂Co, HfCo₂, FeGe, FeSi and Cr₃Si lay about 0.1 to 0.2 eV per atom above measured ones, but those of Pt's alloys with Cr or Fe (CrPt₃, FePt, FePt₃ and Fe₃Pt) lay about as far below.", "r²SCAN can give a metal moments that are too large, or that the real one lacks, and can choose the wrong order.", "r²SCAN's large moments on Cr made several metals' volumes over 5% too large in our tests."], "caution": "Some of these results are doubtful; see the notes after them.", "structure": {"origin_choice": 2, "cell": {"a": 3.63, "b": 5.604, "c": 6.131}, "sites": [["Cr", "4e", 0.25, 0.001, 0.2299], ["As", "2a", 0.25, 0.25, 0.5825], ["P", "2b", 0.25, 0.75, 0.9069]], "relaxed_in": "r²SCAN", "before_relaxation": {"source": "a calculated one from the Open Quantum Materials Database", "space_group": "Pmmn", "origin_choice": 2, "cell": {"a": 3.136, "b": 6.061, "c": 5.6}, "sites": [["Cr", "4e", 0.25, 0.0035, 0.2209], ["As", "2a", 0.25, 0.25, 0.5778], ["P", "2b", 0.25, 0.75, 0.9164]]}}, "values": {"formation_energy_eV_per_atom": -0.49, "energy_above_hull_meV_per_atom": 0, "cohesive_energy_eV_per_atom": 3.8, "band_gap_eV": 0.0, "states_at_fermi_level_per_eV_per_atom": 0.37, "unenhanced_sommerfeld_coefficient_mJ_per_K2_per_mol_of_atoms": 0.88, "density_g_per_cm3": 5.59, "volume_Å3_per_atom": 15.59, "magnetic_order": "antiferromagnetic", "kind_of_order_is_decided_in_this_method": true, "net_moment_μB_per_formula_unit": 0.0, "dimensions_of_bonding": 3, "is_polar": false, "nearest_neighbours_Å": {"Cr–P": 2.43, "Cr–As": 2.57}, "neighbours": {"Cr": "3 P (1 at 2.43 and 2 at 2.44 Å), 3 As at 2.57 Å and 2 Cr at 2.79 and 2.81 Å [CrP₃As₃ octahedron, angles 85 to 96°]", "As": "6 Cr at 2.57 Å", "P": "6 Cr (2 at 2.43 and 4 at 2.44 Å)"}, "lowest_mixture_of_other_formulas": [{"formula": "CrAs", "space_group": "P6_3/mmc", "share_of_atoms": 0.5, "formation_energy_eV_per_atom": -0.404, "structure_is_from": "the Materials Project"}, {"formula": "CrP", "space_group": "Pnma", "share_of_atoms": 0.5, "formation_energy_eV_per_atom": -0.571, "structure_is_from": "the Materials Project"}], "energy_above_that_mixture_meV_per_atom": -3}, "notes_on_the_results": {"notes": ["The crystal's relaxation moved far from the starting structure.", "Through its 3 As and 3 P, Cr shares faces with 2 Cr, edges with 6 Cr, and corners with 12 Cr (Cr–P/As–Cr 127 to 140°).", "The formation energy is relative to antiferromagnetic bcc Cr, black As (not its usual form) and black P (measured enthalpies usually start from red P or else from white P, which lies higher)."]}, "run_times": {"relaxation_and_ground_state": ["The learned potential PET-OMat, first guess at the structure, which DFT may not use (8 atoms): 11 s on 4 vCPUs (AMD EPYC).", "r²SCAN single point, 18 runs (8 atoms): from 10 s (90 k-points, spin-polarised) to 31 s (400 k-points, spin-polarised, light settings) on 4 vCPUs (AMD EPYC), summing to 6.4 min.", "r²SCAN single point, 24 runs (spin-polarised): from 7 s (8 atoms, 400 k-points, light settings) to 22 s (8 atoms, 756 k-points) on 16 vCPUs, summing to 4.7 min.", "r²SCAN relaxation, 7 runs (spin-polarised): from 15 s (8 atoms, 300 k-points, 4 steps) to 25 s (8 atoms, 700 k-points, 4 steps) on 16 vCPUs (AMD EPYC), summing to 2.1 min.", "r²SCAN single point with band energies (16 atoms, 360 k-points, bands at 179 k-points, spin-polarised): 36 s on 16 vCPUs (AMD EPYC).", "Together these used 2.4 vCPU-hours."]}}